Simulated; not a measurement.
{"title": "Selective deposition: binding and first reactions of toluidine [p-toluidine] on bare W(110)", "notation": "A star marks what is bound to the surface.", "series": [{"series": "Selective deposition: toluidine [p-toluidine] on each surface", "what_changes": "the surface"}, {"series": "Selective deposition: each inhibitor on bare W(110)", "what_changes": "the inhibitor"}], "method": {"slab": "The slab was cut from the bulk crystal, with 4 atomic layers. The lowest 2 are held at the bulk's places. For this record DFT relaxed all but the 32 held atoms of the slab's 64 (W₆₄), in a periodic cell of 10.95 by 10.95 Å at 109° (1.13 nm²) that is 27.5 Å high.", "dft": "Plane-wave PAW DFT, with a cutoff of 510 eV (around which the plane waves fade out), a 3×3 mesh of k-points centred on Γ, Gaussian smearing of 0.2 eV and a dipole correction. Each gas is one molecule in a box, at the same cutoff. Structures were converged on r²SCAN+rVV10's own forces, to 0.03 eV/Å unless a doubt says otherwise, by our optimiser, in which a learned potential only chooses the next point. Each energy is then a single point with a search for lower electronic states, magnetic ones included. The values in optB88-vdW, rev-vdW-DF2 and RPBE are such single points on r²SCAN+rVV10's structures, and not those methods' own minima or saddles. RPBE has no dispersion term, so can put a state that dispersion binds, as it does a large adsorbed molecule, far too high.", "search_for_poses": "Poses of the whole molecule were proposed by the learned potential PET-MAD-S 1.6.0 and another learned potential, from 240 starts and by brief heating. DFT relaxed 6 of the lowest. The bound state is the lowest that stayed whole, of those and of the reactions' own starts, and a lower one may exist.", "search_for_reactions": "The sorts of reaction were chosen by rule, from the molecule's groups and the face's sites. Each was searched with the potential PET-MAD (PET-MAD-S 1.6, learned from r²SCAN without spin), with D3(BJ) added, from many docked starts at a few sites of each kind and from the lowest poses, by climbing from half-made bonds and by driving them. DFT followed the likeliest paths of the likeliest sorts, going by their tops and by how firmly their products are held. A product is its own path's, and a lower one may lie at another site. A saddle has a negative curvature in DFT, and was followed down on both sides. No barrier was searched for between the gas, the bound state and a path's own start. A lower path, or another reaction altogether, may exist.", "warnings": "The optimiser's points go through the program's interface for dynamics, which can warn of a trajectory's energy whenever the search jumps to an unrelated structure. A real change of electronic state at a given structure shows against its single point, and is then listed as a doubt.", "states": "All of these are r²SCAN+rVV10's, unless a key names another method. An atom's number is its place in the cell, and a bonded neighbour is any atom within about 1.3 times the sum of the covalent radii, which at a saddle can be a mere contact. Energies count from the surface before the step, with any arriving gas far away. An imaginary wavenumber is from DFT's curvature along a direction that the optimiser's model gave, so its size is a lower limit. Where a molecule has no bound empty level, its LUMO is a state of its box. A d band's centre is taken from 10 eV below the Fermi level to 5 eV above. The dipole is the whole cell's, and is positive where its positive end is on top. Lists of vibrations hold the other atoms still, and so can give a smaller imaginary one. Positions are those of the molecule and the atoms that hold it, with the vacuum along +z."}, "known_errors": ["This method's transition states missed our check against measurements: r²SCAN+rVV10 put 18 of 19, mostly of small molecules on silicon and metals, lower against the gas than experiments do, and was off by 0.38 eV on average (76% of their mean size, or 3.7 decades in a rate at 250 °C), and rev-vdW-DF2 by 0.30 eV (59%). A second check judged r²SCAN+rVV10's mean errors by pass marks that we fixed beforehand. Its measurements are mostly of small molecules, and its desorptions mostly of weakly bound ones, near 200 K. The 55 free-energy barriers to desorption from metals were 22% off, mostly too high, which passes, but is no better than guessing one value for all (rev-vdW-DF2 was 30% off, mostly too low, and misses). Without Au and Ag r²SCAN+rVV10's error is 32%, which would miss. The 31 on bare oxides and graphite were 18% off, which passes (rev-vdW-DF2 was 29% off, and misses). The 20 prefactors of desorption were 1.5 decades off, mostly too high, which only just passes, but is no better than guessing one value for all. The 16 free-energy barriers to a first reaction on metals were 26% off, mostly too low, which misses (rev-vdW-DF2 was 26% off, mostly too low, and misses). The 14 free-energy barriers to a layer's decomposition on metals were 51% off, mostly too high, which misses, and is no better than guessing one value for all (rev-vdW-DF2 was 50% off, and misses). The worst was four times too high, in a perfect layer that left its fragments no free site, and 3 more layers gave no value. The 10 chances that a precursor reacts at a collision were 4.2 decades off, too high in 8, which misses, and is no better than guessing one value for all (rev-vdW-DF2 was 4.0 decades off, too high in 8, and misses). About half of those references are our estimates from the dose that saturates a face, whereas the calculation is for its best site. The 12 chances that H₂ or CH₄ reacts at a collision with a metal were 1.6 decades off, too high in 12, which passes (rev-vdW-DF2 was 1.0 decades off, too high in 10, and passes). The 43 full layers' densities were 27% off, which misses. On metals the outcome was right for 42 of 43 molecules that react on heating, and 18 of 27 that leave whole, which misses. Another 5 of its slowest cases hadn't ended. No rate was checked for a precursor of Mo, Ru or Hf, on a native oxide, or for any precursor on a layer.", "In r²SCAN+rVV10, 39 bound states moved by 0.02 eV on average (1% of the binding), and by 0.2 eV at most. The tops of 34 fastest reactions moved by 0.11 eV (11% of the barrier): four were lower by 0.1 to 0.5 eV, and three were higher, the worst by 0.8 and 1.2 eV. Once a slower reaction's top fell by 0.5 eV, which made it the fastest. Both searches share their potentials and their rules for sites, so they can miss the same path.", "Outside the rates, energies are electronic ones, extrapolated to no smearing, with no zero-point, thermal or entropy terms and no spin–orbit coupling. They hold for this slab and coverage, and the slab's size wasn't varied for this case.", "The face is one ideal slab, without steps, defects or impurities other than any that its description names, and it carries one such molecule in each cell.", "These are calculated steps on ideal slabs, and no forecast of whether or where a film grows, even where the methods agree. A rule that we built on such steps called 22 of 50 published cases of selective deposition rightly (44%), where always saying “no selectivity” gets 25."], "binding": {"value": {"quantity": "adsorption energy, which is negative where it binds. With its sign turned it's the barrier to desorption, if none lies in the way of adsorption", "eV": {"r²SCAN+rVV10": -3.79, "optB88-vdW": -3.0, "rev-vdW-DF2": -3.29, "RPBE": -1.25}, "agreement": "The slab's 3 methods with dispersion agree on the sign, and span 0.79 eV, or 21% of r²SCAN+rVV10's value. RPBE, without dispersion, has the same sign as r²SCAN+rVV10."}, "relaxed_poses_above_the_lowest_in_r²SCAN+rVV10_eV": "0.00, 0.00, 0.10, 0.52, 0.87, 1.01. These are the relaxations' own energies, before any search for a lower magnetic state.", "held_by": "10 bonds between its C and the face's W and 1 bond between its N and the face's W", "shortest_distances_Å": {"its C to the face's W": 2.18, "its N to the face's W": 2.28}, "its_most_stretched_bond": "C–C, by 6%", "states": {"the surface alone": {"bonded_neighbours_Å": {"W49": "10 W at 2.68 to 3.16", "W52": "10 W at 2.68 to 3.16"}, "bader_charges_e": {"W49": -0.06, "W52": -0.06}, "work_function_eV": 4.99, "d_band_centres_from_the_fermi_level_eV": {"W49": -0.2, "W52": -0.2}, "dipole_e_Å": 0.06}, "the free molecule": {"bonded_neighbours_Å": {"C66": "C72 1.39, C67 1.39, C65 1.50", "C68": "H77 1.09, C67 1.39, C69 1.40", "N70": "H78 1.01, H79 1.01, C69 1.39"}, "bader_charges_e": {"C66": 0.0, "C68": -0.02, "N70": -1.15}, "homo_lumo_gap_eV": {"r²SCAN+rVV10": 4.11}}, "the bound molecule": {"bonded_neighbours_Å": {"W49": "C66 2.18, C67 2.50, C72 2.62, 10 W at 2.75 to 3.18", "W52": "C68 2.18, C67 2.53, C69 2.66, 10 W at 2.72 to 3.22", "C66": "C67 1.45, C72 1.48, C65 1.51, W49 2.18", "C68": "H77 1.09, C69 1.46, C67 1.47, W52 2.18", "N70": "H78 1.02, H79 1.02, C69 1.45, W63 2.28"}, "bader_charges_e": {"W49": 0.35, "W52": 0.33, "C66": -0.18, "C68": -0.22, "N70": -1.15, "sum over the atoms from the gas": -1.2}, "work_function_eV": 3.65, "dipole_e_Å": 0.89}}, "vibrations": {"method": "r²SCAN+rVV10, harmonic, with imaginary wavenumbers written as negative", "moving_atoms": "C7H9N", "zero_point_energy_less_the_reactants_eV": -0.06, "wavenumbers_per_cm": [3538, 3448, 3132, 3116, 3079, 3074, 3030, 2960, 2837, 1606, 1473, 1461, 1420, 1387, 1374, 1368, 1291, 1268, 1236, 1160, 1126, 1096, 1063, 1036, 1026, 1000, 960, 945, 900, 873, 768, 727, 700, 677, 611, 579, 554, 535, 520, 441, 436, 402, 337, 281, 275, 256, 244, 186, 142, 129, 98]}, "positions_Å": "W49 3.66 5.16 12.75; W52 4.62 2.57 12.74; W61 0.87 5.18 12.65; W63 2.76 0.00 12.73; W64 1.81 2.60 12.69; C65 3.33 6.03 15.87; C66 3.31 4.89 14.88; C67 4.46 4.00 14.82; C68 4.35 2.54 14.91; C69 3.00 1.99 14.77; N70 2.85 0.56 14.94; C71 1.83 2.80 14.86; C72 2.02 4.23 14.57; H73 3.17 5.67 16.89; H74 4.29 6.56 15.84; H75 2.54 6.76 15.64; H76 5.39 4.40 15.20; H77 5.07 2.01 15.52; H78 3.63 0.13 15.42; H79 1.99 0.32 15.43; H80 0.96 2.46 15.42; H81 1.15 4.85 14.88"}, "reactions": [{"sort": "scission of one of its C–H bonds", "equation": "toluidine → C₇H₈N* + H*, by C–H scission", "reacting_bonds": {"where_the_path's_search_began": "at a C bonded to one C and three H, with the molecule's H brought to a W atom bonded to ten W, and its C to a W atom bonded to ten W", "bonds_to_break": ["C65–H73"], "pairs_that_the_search_drew_together": ["H73–W52", "C65–W64"]}, "outcome": "One saddle was found on the path.", "values": [{"quantity": "barrier, from the bound molecule to the highest saddle", "eV": {"r²SCAN+rVV10": 0.58, "optB88-vdW": 0.71, "rev-vdW-DF2": 0.63, "RPBE": 0.8}, "agreement": "The slab's 3 methods with dispersion span 0.13 eV, or 22% of r²SCAN+rVV10's value."}, {"quantity": "energy of the highest saddle, from the reactants apart", "eV": {"r²SCAN+rVV10": -3.21, "optB88-vdW": -2.29, "rev-vdW-DF2": -2.66, "RPBE": -0.46}, "agreement": "The slab's 3 methods with dispersion agree on the sign, and span 0.92 eV, or 29% of r²SCAN+rVV10's value. RPBE, without dispersion, has the same sign as r²SCAN+rVV10."}, {"quantity": "reaction energy with all the products on the surface, from the reactants apart", "eV": {"r²SCAN+rVV10": -4.54, "optB88-vdW": -3.51, "rev-vdW-DF2": -3.9, "RPBE": -1.64}, "agreement": "The slab's 3 methods with dispersion agree on the sign, and span 1.03 eV, or 23% of r²SCAN+rVV10's value. RPBE, without dispersion, has the same sign as r²SCAN+rVV10."}], "states": [{"state": "the path's start", "is": "a minimum", "energy_eV": -3.79, "lengths_Å": {"C65–H73": 1.09, "H73–W52": 3.44, "C65–W64": 3.7}, "bonded_neighbours_Å": {"W52": "C66 2.18, C67 2.51, C72 2.62, 10 W at 2.75 to 3.18", "W64": "10 W at 2.68 to 3.18", "C65": "H73 1.09, H75 1.10, H74 1.10, C66 1.51", "H73": "C65 1.09"}, "bader_charges_e": {"W52": 0.35, "W64": -0.06, "C65": 0.05, "H73": 0.01, "sum over the atoms from the gas": -1.2}, "work_function_eV": 3.65, "dipole_e_Å": 0.89, "other_bonds_since_the_reactants": "W49–C72, W52–C66, W52–C67, W52–C72, W53–C69, W53–C71, W53–C72, W56–C67 and 3 more formed"}, {"state": "the saddle", "is": "a saddle", "energy_eV": -3.21, "lengths_Å": {"C65–H73": 1.33, "H73–W52": 2.11, "C65–W64": 3.01}, "imaginary_wavenumber_per_cm": 481, "bonded_neighbours_Å": {"W52": "H73 2.11, C66 2.24, C65 2.59, C67 2.59, 10 W at 2.73 to 3.22", "W64": "H73 2.06, 10 W at 2.67 to 3.20", "C65": "H75 1.09, H74 1.09, H73 1.33, C66 1.45, W52 2.59", "H73": "C65 1.33, W64 2.06, W52 2.11"}, "bader_charges_e": {"W52": 0.29, "W64": -0.01, "C65": -0.11, "H73": -0.17, "sum over the atoms from the gas": -1.26}, "work_function_eV": 3.44, "dipole_e_Å": 1.02, "other_bonds_since_the_reactants": "W49–C72, W52–C66, W52–C67, W53–C69, W53–C71, W53–C72, W56–C67, W56–C68 and 2 more formed"}, {"state": "the path's end", "is": "a minimum", "energy_eV": -4.54, "lengths_Å": {"C65–H73": 2.72, "H73–W52": 3.68, "C65–W64": 2.54}, "bonded_neighbours_Å": {"W52": "C66 2.20, C65 2.34, C67 2.53, 10 W at 2.71 to 3.20", "W64": "H73 2.07, C65 2.54, 10 W at 2.69 to 3.22", "C65": "H74 1.09, H75 1.10, C66 1.46, W52 2.34, W64 2.54", "H73": "W63 1.93, W59 1.95, W64 2.07"}, "bader_charges_e": {"W52": 0.36, "W64": 0.22, "C65": -0.33, "H73": -0.5, "sum over the atoms from the gas": -1.92}, "work_function_eV": 3.59, "dipole_e_Å": 0.93, "other_bonds_since_the_reactants": "W49–C72, W52–C65, W52–C66, W52–C67, W53–C69, W53–C71, W53–C72, W56–C67 and 6 more formed"}], "vibrations_at_its_top": {"method": "r²SCAN+rVV10, harmonic, with imaginary wavenumbers written as negative", "moving_atoms": "C7H9NW", "zero_point_energy_less_the_reactants_eV": -0.19, "wavenumbers_per_cm": [3541, 3449, 3138, 3137, 3136, 3123, 3049, 2885, 1606, 1465, 1427, 1409, 1382, 1369, 1351, 1292, 1256, 1208, 1190, 1153, 1104, 1083, 1030, 983, 973, 950, 946, 874, 851, 776, 728, 712, 676, 666, 627, 585, 578, 554, 517, 450, 440, 409, 374, 336, 302, 272, 263, 151, 148, 132, 129, 117, 98, -485]}, "positions_Å": {"the saddle": "W49 3.64 5.21 12.64; W52 4.59 2.54 12.76; W53 6.37 5.19 12.70; W56 7.35 2.54 12.75; W57 9.14 5.15 12.73; W64 1.80 2.60 12.64; C65 3.50 2.48 15.11; C66 4.81 3.08 14.93; C67 5.99 2.27 14.93; C68 7.32 2.85 14.93; C69 7.39 4.30 14.77; N70 8.68 4.92 14.93; C71 6.23 5.15 14.88; C72 4.94 4.51 14.61; H73 3.08 1.81 14.04; H74 3.50 1.58 15.73; H75 2.69 3.17 15.34; H76 5.90 1.25 15.30; H77 8.08 2.36 15.53; H78 9.35 4.32 15.41; H79 8.62 5.82 15.40; H80 6.28 6.09 15.42; H81 4.07 5.13 14.93", "the path's end": "W49 3.63 5.23 12.63; W52 4.56 2.53 12.74; W53 6.36 5.18 12.69; W56 7.34 2.54 12.76; W57 9.13 5.15 12.75; W59 0.00 0.01 12.67; W63 2.75 -0.07 12.62; W64 1.86 2.63 12.71; C65 3.36 2.45 14.75; C66 4.68 3.05 14.88; C67 5.85 2.23 14.90; C68 7.20 2.79 14.94; C69 7.30 4.23 14.77; N70 8.60 4.85 14.95; C71 6.16 5.10 14.86; C72 4.86 4.47 14.57; H73 1.43 0.85 13.69; H74 3.27 1.47 15.21; H75 2.52 3.12 15.03; H76 5.74 1.20 15.26; H77 7.93 2.29 15.56; H78 9.26 4.24 15.41; H79 8.54 5.73 15.46; H80 6.20 6.03 15.42; H81 3.99 5.11 14.86"}}, {"sort": "scission of its N–H bond", "equation": "toluidine → C₇H₈N* + H*, by N–H scission", "reacting_bonds": {"where_the_path's_search_began": "with the molecule's H brought to a W atom bonded to ten W, and its N to a W atom bonded to ten W", "bonds_to_break": ["N70–H79"], "pairs_that_the_search_drew_together": ["H79–W61", "N70–W49"]}, "outcome": "One saddle was found on the path. The product has a lower form, which a learned potential found and DFT relaxed, and the way to it wasn't calculated. The reaction energy is that form's.", "values": [{"quantity": "barrier, from the bound molecule to the highest saddle", "eV": {"r²SCAN+rVV10": 0.89, "optB88-vdW": 0.88, "rev-vdW-DF2": 0.87, "RPBE": 0.84}, "agreement": "The slab's 3 methods with dispersion span 0.02 eV, or 2% of r²SCAN+rVV10's value."}, {"quantity": "energy of the highest saddle, from the reactants apart", "eV": {"r²SCAN+rVV10": -2.91, "optB88-vdW": -2.12, "rev-vdW-DF2": -2.43, "RPBE": -0.41}, "agreement": "The slab's 3 methods with dispersion agree on the sign, and span 0.79 eV, or 27% of r²SCAN+rVV10's value. RPBE, without dispersion, has the same sign as r²SCAN+rVV10."}, {"quantity": "reaction energy with all the products on the surface, from the reactants apart", "eV": {"r²SCAN+rVV10": -4.07, "optB88-vdW": -3.25, "rev-vdW-DF2": -3.51, "RPBE": -1.48}, "agreement": "The slab's 3 methods with dispersion agree on the sign, and span 0.82 eV, or 20% of r²SCAN+rVV10's value. RPBE, without dispersion, has the same sign as r²SCAN+rVV10."}], "states": [{"state": "the saddle", "is": "a saddle", "energy_eV": -2.91, "lengths_Å": {"N70–H79": 1.38, "H79–W61": 2.25, "N70–W49": 2.31}, "imaginary_wavenumber_per_cm": 1383, "bonded_neighbours_Å": {"W49": "H79 1.96, N70 2.31, C69 2.57, 10 W at 2.70 to 3.19", "W61": "10 W at 2.68 to 3.19", "N70": "H78 1.02, C69 1.37, W49 2.31", "H79": "W49 1.96"}, "bader_charges_e": {"W49": 0.27, "W61": 0.02, "N70": -1.19, "H79": 0.02, "sum over the atoms from the gas": -1.34}, "work_function_eV": 4.07, "dipole_e_Å": 0.63, "other_bonds_since_the_reactants": "W49–C69, W52–C67, W52–C68, W53–C71, W53–C72, W56–C66, W56–C67 and W56–C72 formed"}, {"state": "the settled product", "bonded_neighbours_Å": {"W49": "N70 2.08, C69 2.50, 10 W at 2.71 to 3.24", "W61": "10 W at 2.67 to 3.20", "N70": "H78 1.02, C69 1.38, W49 2.08", "H79": "W60 1.91, W59 2.02, W64 2.06"}, "bader_charges_e": {"W49": 0.42, "W61": -0.04, "N70": -1.19, "H79": -0.5}, "work_function_eV": 4.07, "dipole_e_Å": 0.63}]}], "rates": {"about": "Rates are by transition-state theory, from each named method's energies on r²SCAN+rVV10's structures, with a value for each temperature. The spread is the range of the methods' logarithms. rev-vdW-DF2 and optB88-vdW are close kin, so their agreement shows little. Gases are ideal, with their translation, rigid rotation, symmetry number and spin. Calculated vibrations are r²SCAN+rVV10's harmonic ones, of the whole molecule and of the surface's light atoms that it engages. A small imaginary one counts as real, and any under 50 cm⁻¹ is raised to that. Estimated vibrations come from a rule of ours, which turns a gas's rigid motions into soft vibrations and is fitted to calculated ones, so their prefactors are only typical ones. On 919 calculated states, most of them outside that fit, it misses the free energy's thermal part by 12% on average (about 13-fold in a rate at 280 °C), and by far more with bulky ligands, so it's shifted to match a like calculated state where there is one. Every site is taken to cover 0.2 nm², to match the calculated one, to ignore its neighbours and to trap each molecule that strikes it while it's empty. Desorption follows from that by detailed balance. “At once” marks a constant over kT/h, about 10¹³ s⁻¹, where this theory fails and no spread is given. A reaction's rate is how fast an unreacted site is converted for good, if that were its only reaction. A product can fall back until its by-product leaves, or until a further step uses it up, which is assumed to take a second. Only the time that a site spends unreacted is counted, so a rate can exceed that step's. An H atom that splits off an arriving molecule on a metal is assumed not to return. The rate includes the wait for a molecule, so it can't exceed the collisions, and methods that all reach that limit may still differ on the barrier. Tunnelling, other conformers and a weakly bound molecule's free gliding are left out, so the spread isn't the whole error. These are single steps on an ideal face, and not rates of growth.", "celsius": [150, 250, 350, 450], "gas_pressure_Pa": 10, "log10_collisions_with_a_site_per_second": [4.4, 4.3, 4.3, 4.3], "the_whole_molecule": {"vibrations": "calculated", "entropy_of_adsorption_J_per_mol_K_at_250_C_and_1_bar": -235, "desorption": {"log10_prefactor_per_second_at_250_C": 20.4, "arrhenius_activation_energy_eV_at_250_C": {"r²SCAN+rVV10": 3.81, "rev-vdW-DF2": 3.31, "optB88-vdW": 3.02}, "log10_rate_constant_per_second": {"r²SCAN+rVV10": [-25.0, -16.3, -10.4, -6.2], "rev-vdW-DF2": [-19.1, -11.5, -6.4, -2.8], "optB88-vdW": [-15.6, -8.7, -4.1, -0.7], "spread": [9.4, 7.6, 6.3, 5.5]}}, "log10_share_of_sites_taken_if_it_did_not_react": {"r²SCAN+rVV10": [0.0, 0.0, 0.0, 0.0], "rev-vdW-DF2": [0.0, 0.0, 0.0, 0.0], "optB88-vdW": [0.0, 0.0, 0.0, 0.0], "spread": [0.0, 0.0, 0.0, 0.0]}}, "reactions": [{"equation": "toluidine → C₇H₈N* + H*, by C–H scission", "vibrations": "calculated", "over_its_transition_state_from_the_bound_molecule": {"log10_prefactor_per_second_at_250_C": 12.7, "arrhenius_activation_energy_eV_at_250_C": {"r²SCAN+rVV10": 0.46, "rev-vdW-DF2": 0.51, "optB88-vdW": 0.59}, "log10_rate_constant_per_second": {"r²SCAN+rVV10": [7.2, 8.2, 8.9, 9.5], "rev-vdW-DF2": [6.6, 7.8, 8.6, 9.1], "optB88-vdW": [5.7, 7.0, 7.9, 8.6], "spread": [1.5, 1.2, 1.0, 0.9]}}, "log10_reverse_rate_constant_per_second": {"r²SCAN+rVV10": [-2.5, 0.6, 2.6, 4.1], "rev-vdW-DF2": [-1.3, 1.5, 3.4, 4.8], "optB88-vdW": [-1.2, 1.6, 3.5, 4.9], "spread": [1.3, 1.0, 0.9, 0.8]}, "log10_chance_that_a_colliding_molecule_reacts_before_it_leaves": {"r²SCAN+rVV10": [0.0, 0.0, 0.0, 0.0], "rev-vdW-DF2": [0.0, 0.0, 0.0, 0.0], "optB88-vdW": [0.0, 0.0, 0.0, 0.0], "spread": [0.0, 0.0, 0.0, 0.0]}, "log10_rate_per_site_per_second_if_it_were_the_only_reaction": {"r²SCAN+rVV10": [4.4, 4.3, 4.3, 4.3], "rev-vdW-DF2": [4.4, 4.3, 4.3, 4.3], "optB88-vdW": [4.4, 4.3, 4.3, 4.3], "spread": [0.0, 0.0, 0.0, 0.0]}}, {"equation": "toluidine → C₇H₈N* + H*, by N–H scission", "note": "By r²SCAN+rVV10 at 250 °C its H could return within a second, so its rate holds only if that H is carried off.", "vibrations": "calculated and estimated", "over_its_transition_state_from_the_bound_molecule": {"log10_prefactor_per_second_at_250_C": 12.7, "log10_rate_constant_per_second": {"r²SCAN+rVV10": [3.5, 5.3, 6.5, 7.3], "rev-vdW-DF2": [3.8, 5.5, 6.6, 7.5], "optB88-vdW": [3.6, 5.3, 6.5, 7.4], "spread": [0.3, 0.2, 0.1, 0.2]}}, "log10_rate_per_site_per_second_if_it_were_the_only_reaction": {"r²SCAN+rVV10": [3.5, 4.3, 4.3, 4.3], "rev-vdW-DF2": [3.7, 4.3, 4.3, 4.3], "optB88-vdW": [3.5, 4.3, 4.3, 4.3], "spread": [0.2, 0.0, 0.0, 0.0]}}]}, "run_times": ["placing of the adsorbate's starts, by geometry alone: 4 s on 4 vCPUs (AMD EPYC).", "relaxations with a learned potential, and not DFT, 2 runs (81 atoms): 2 to 24 s each on one shared H100.", "anneals by molecular dynamics, and relaxations with a learned potential, and not DFT, 3 runs (81 atoms): 23 to 59 s each on one shared H100.", "search for poses with the learned potential PET-MAD-S 1.6.0 and D3 (81 atoms): 874 s on 16 vCPUs (AMD EPYC).", "r²SCAN+rVV10 relaxation, with the learned potential PET-MAD choosing the steps, 9 runs (64 to 81 atoms): 89 to 934 s each on 16 vCPUs (AMD EPYC, Intel Xeon).", "r²SCAN+rVV10 single point, with a search for lower electronic states, 10 runs (64 to 81 atoms): 486 to 2,144 s each on 16 vCPUs (AMD EPYC, Intel Xeon).", "r²SCAN+rVV10 relaxation of a molecule in the DFT code, with the learned potential PET-MAD choosing the steps (17 atoms): 22 s on 8 vCPUs (AMD EPYC).", "r²SCAN+rVV10 single point of a molecule in the DFT code, with a search for lower electronic states (17 atoms): 60 s on 8 vCPUs (Intel Xeon).", "search for the step's paths with the learned potential PET-MAD and D3(BJ), 2 runs (81 atoms): 811 to 2,498 s each on 16 vCPUs (AMD EPYC, Intel Xeon).", "r²SCAN+rVV10 search for saddles and their ends in the DFT code, with the learned potential PET-MAD choosing the steps, 2 runs (81 atoms): 5,805 to 7,378 s each on 32 vCPUs (Intel Xeon).", "rev-vdW-DF2 single point of a molecule in the DFT code, with a search for lower electronic states (17 atoms): 80 s on 8 vCPUs (Intel Xeon).", "optB88-vdW single point of a molecule in the DFT code, with a search for lower electronic states (17 atoms): 80 s on 8 vCPUs (Intel Xeon).", "RPBE single point of a molecule in the DFT code, with a search for lower electronic states (17 atoms): 42 s on 8 vCPUs (Intel Xeon).", "rev-vdW-DF2 single point, with a search for lower electronic states, 3 runs (64 to 81 atoms): 253 to 1,377 s each on 16 vCPUs (AMD EPYC, Intel Xeon).", "optB88-vdW single point, with a search for lower electronic states, 3 runs (64 to 81 atoms): 310 to 1,078 s each on 16 vCPUs (AMD EPYC, Intel Xeon).", "RPBE single point, with a search for lower electronic states, 3 runs (64 to 81 atoms): 242 to 1,395 s each on 16 vCPUs (AMD EPYC, Intel Xeon).", "rev-vdW-DF2 single points on 3 structures in the DFT code, with a search for lower electronic states, 2 runs (81 atoms): 1,194 to 1,276 s each on 16 vCPUs (AMD EPYC, Intel Xeon).", "optB88-vdW single points on 3 structures in the DFT code, with a search for lower electronic states, 2 runs (81 atoms): 943 to 1,316 s each on 16 vCPUs (AMD EPYC, Intel Xeon).", "RPBE single points on 3 structures in the DFT code, with a search for lower electronic states, 2 runs (81 atoms): 902 to 922 s each on 16 vCPUs (AMD EPYC).", "r²SCAN+rVV10 force constants by finite differences in the DFT code, 7 runs (64 to 81 atoms): 469 to 7,377 s each on 16 vCPUs (AMD EPYC, Intel Xeon).", "r²SCAN+rVV10 force constants by finite differences in the DFT code (17 atoms): 1,597 s on 8 vCPUs (Intel Xeon)."]}